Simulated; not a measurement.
{"formula": "Na2AuSn3", "space_group": "P6_3/mmc", "property": "Mössbauer parameters", "of": {"nucleus": "197Au"}, "method": {"name": "r²SCAN", "program": "dft", "known_error": "Those of linear gold(I) were 11 to 38% too small, and those of square-planar gold(III) up to 1.9 mm/s off, most of all where the measured one is near zero."}, "notes": ["Spin–orbit coupling is left out, which can move the gradients at and beside Au and Sn. In our tests it moved some heavy elements' by next to nothing, and Bi's in Bi₂Se₃ by over half.", "The line was fitted to shifts from −1.47 to +2.45 mm/s, so one outside that range may be further off."], "values": {"sites": {"Au": {"isomer_shift_mm_per_s": null, "quadrupole_splitting_mm_per_s": 3.72, "Vzz_1e21_V_per_m2": 35.1, "asymmetry": 0, "Vzz_axis": "along c"}}}, "structure": {"cell": {"a": 9.669, "c": 7.579}, "sites": [["Na", "2b", 0, 0, 0.25], ["Na", "6h", 0.4677, 0.9354, 0.25], ["Au", "4f", "1/3", "2/3", 0.537], ["Sn", "12k", 0.1711, 0.3422, 0.5542]], "relaxed_in": "r²SCAN", "starting_structure": "a calculated one from the Materials Project"}, "ground_state": {"method": "r²SCAN", "program": "dft", "energy_above_hull_meV_per_atom": 0, "magnetic_order": "none"}, "notes_on_the_results": {"notes": ["The parameters are for atoms at rest. Velocities are for the γ ray of 77.3 keV. The splitting has the sign of eQVzz, for the ground level's tabulated quadrupole moment Q of +547 mb (Stone, IAEA, INDC(NDS)-0833, 2021).", "At Au the isomer shift comes out as +3.25 mm/s.", "By Löwdin's projections in the DFT code, Au's d orbitals hold 9.74 electrons, and dxy + dx²−y² − (dxz + dyz)/2 − dz² is −0.07, with z along the axis of Vzz. These counts move charge from anions to cations, so they compare only between sites with like neighbours, and to about 0.03 electron. A positive imbalance makes Vzz more positive, but uneven p orbitals, which aren't counted, often outweigh it.", "The isomer shift is against a source in Pt, from the density at the nucleus by a straight line that is fitted to the measured shifts of 12 sites. It misses those by nearly a fifth of their range, so the shift isn't given as a value."]}, "run_times": {"this_property": ["r²SCAN single point with electric field gradients (24 atoms, 441 k-points): 90 s on 4 vCPUs (Intel Xeon).", "r²SCAN single point with electric field gradients on a coarser k-mesh as a check (24 atoms, 175 k-points): 57 s on 4 vCPUs (Intel Xeon).", "r²SCAN single point (24 atoms, 175 k-points): 22 s on 16 vCPUs (AMD EPYC).", "Together these used 16 vCPU-minutes."]}}